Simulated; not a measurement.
{"material": "amorphous Si₁₁S₅₀Se₃₉", "family": "infrared chalcogenide glasses", "design": {"base": "S", "second": "Se", "second_percent": 39, "third": "Si", "third_percent": 11, "fourth": null, "fourth_percent": 0}, "nominal_atomic_percent": {"S": 50.0, "Se": 39.0, "Si": 11.0}, "method": "One cell of this glass, which learned potentials quenched from the melt and DFT then relaxed. One cell's values scatter about the glass's. The melts were cooled under a load, which was chosen to bring six trial glasses near their measured densities. So fast a quench leaves more disorder than a real glass has, and the composition may really crystallise or unmix. VASP then calculated the cells in r²SCAN+rVV10 at one k-point, without spin. A cell counts as relaxed if no force is over 0.15 eV/Å. A learned potential proposes how the ions follow a strain or a field, and directions in which it slides are pinned. That can leave one cell's modulus a fifth too high. The moduli are Voigt's averages, an upper bound. Neighbours are counted within 0.4 Å of the sum of their covalent radii but not across four-membered rings, and their means are over the atoms. The mean bond length averages each kind of bond's median. The formation energy is from the elements' crystals and molecules, whose runs had their own cutoff and k-meshes, with no correction. The electrons' responses are plain r²SCAN's. The spectrum is of independent electrons on a finer mesh, with the empty bands raised by HSE06's shift. Tauc's line is fitted where α is 100,000 to 400,000 per cm. The index is at 1550 nm, from that spectrum alone. The index leaves out the defects' absorption, below the Tauc gap or under 0.25 eV in r²SCAN. A nearly gapless cell's index can be a fifth from the others'.", "check_against_measurements": {"summary": "Against measurements on chalcogenide films and glasses, this method's mean error, and its root-mean-square error in a change, were: density 3% low and 4% (32 cases, and 1 with no value); Young's modulus 14% low and 20% (32 cases); index 7% high and 11% (18 cases); dielectric constant κ 4% high and 24% (8 cases, and 2 with no value); Tauc gap 22% low and 29% (27 cases). Over amorphous materials of all sorts, they were 1% high and 2% for 50 bond lengths, and 1% high and 13% for 53 coordination numbers. Between like materials the Tauc gap did no better than predicting no change. There were too few cases to judge dielectric constant κ. No formation energy or thermal conductivity was compared.", "properties": {"density": {"bar": "met", "least_change_taken_as_resolved": "10%"}, "Young's modulus": {"bar": "missed, with an error in a change of 20%, against a bar of 13% and 44% for predicting no change", "least_change_taken_as_resolved": "22%"}, "refractive index": {"bar": "missed, with an error in a change of 11%, against a bar of 3.5% and 22% for predicting no change", "least_change_taken_as_resolved": "13%"}, "mean bond length": {"bar": "missed, with an error in a change of 2.7% among films, against a bar of 2% and 22% for predicting no change", "least_change_taken_as_resolved": "4%"}, "mean coordination number": {"bar": "missed, with an error in a change of 13% (15% among films), against a bar of 10% and 69% for predicting no change", "least_change_taken_as_resolved": "17%"}}, "failed": {"Tauc gap, between like materials": "an error in a change of 29%, against a bar of 9% and 24% for predicting no change"}}, "atoms_in_the_cell": {"S": 50, "Se": 39, "Si": 11}, "density_g_per_cm3": 2.849, "mean_coordination": 2.22, "mean_bond_length_angstrom": 2.194, "formation_energy_ev_per_atom": -0.138, "static_dielectric_constant": 5.378, "refractive_index": 2.156, "electronic_dielectric_constant": 4.715, "hse06_gap_between_levels_at_gamma_ev": 2.327, "failures": ["It gave no elastic constants. They came out unstable, which this method's noise can cause."], "structure_from_the_learned_potential": {"cubic_cell_side_angstrom": 14.261, "positions_angstrom": {"S": [[7.389, 5.656, 5.489], [6.324, 8.59, 10.342], [5.195, 7.886, 7.115], [14.203, 8.612, 11.995], [1.165, 6.956, 2.488], [2.663, 2.378, 14.009], [8.792, 1.878, 2.538], [0.341, 1.685, 7.275], [7.906, 11.25, 11.98], [8.469, 8.573, 7.439], [3.134, 9.22, 4.728], [9.551, 8.292, 10.662], [12.11, 11.111, 11.971], [2.35, 11.024, 13.788], [12.574, 13.773, 5.388], [4.24, 13.903, 10.051], [11.766, 3.919, 3.494], [12.242, 14.24, 9.151], [3.555, 0.297, 4.609], [11.174, 8.194, 13.856], [10.79, 8.933, 3.095], [0.954, 11.367, 10.058], [8.564, 0.004, 10.73], [8.282, 11.549, 5.841], [14.011, 0.168, 4.169], [12.91, 7.072, 4.942], [3.771, 11.778, 12.616], [5.849, 6.026, 2.234], [3.679, 3.323, 2.843], [5.537, 0.608, 4.457], [0.738, 11.323, 6.45], [12.76, 9.675, 8.817], [2.498, 6.454, 10.91], [7.062, 2.976, 2.425], [7.599, 4.639, 13.608], [6.331, 11.087, 0.996], [7.193, 8.652, 4.222], [2.53, 3.831, 1.247], [1.252, 3.35, 7.963], [2.418, 5.82, 12.84], [13.255, 10.29, 0.897], [1.825, 8.181, 1.033], [11.482, 7.036, 7.591], [1.853, 8.687, 7.988], [11.344, 4.655, 12.022], [10.285, 13.929, 11.888], [11.097, 6.404, 5.691], [1.407, 13.749, 1.389], [7.713, 8.509, 13.724], [8.916, 2.513, 8.547]], "Se": [[8.21, 2.124, 10.688], [3.343, 13.439, 8.052], [14.178, 5.579, 5.914], [3.794, 7.258, 5.529], [6.486, 1.53, 6.253], [13.222, 5.745, 8.156], [13.868, 3.792, 2.649], [11.488, 2.048, 0.323], [11.703, 2.986, 5.443], [5.08, 0.24, 0.702], [8.823, 12.95, 7.459], [9.284, 12.105, 3.991], [0.129, 0.094, 8.875], [2.508, 11.848, 1.629], [11.132, 4.332, 14.2], [6.752, 14.015, 7.762], [3.501, 7.25, 14.146], [13.47, 5.159, 11.77], [9.934, 11.49, 0.625], [3.476, 3.088, 7.724], [5.992, 1.323, 13.034], [2.88, 13.711, 11.729], [5.63, 3.622, 13.299], [9.699, 4.518, 8.609], [13.616, 13.576, 2.079], [9.367, 1.087, 0.532], [11.799, 1.012, 11.134], [11.298, 10.862, 4.105], [9.204, 6.043, 2.323], [7.533, 5.487, 9.158], [4.431, 5.661, 10.15], [4.196, 3.342, 9.933], [2.538, 2.316, 4.445], [0.331, 3.146, 11.346], [10.798, 0.847, 5.048], [6.78, 13.202, 1.607], [0.586, 1.976, 13.392], [4.33, 11.447, 7.177], [13.767, 5.762, 1.431]], "Si": [[13.553, 10.228, 10.72], [12.753, 9.505, 13.244], [0.461, 10.272, 8.279], [7.391, 6.63, 3.577], [7.992, 7.694, 9.329], [7.468, 4.84, 1.458], [2.539, 10.152, 6.575], [7.062, 7.669, 6.115], [7.88, 9.148, 11.69], [7.99, 10.615, 14.033], [11.211, 9.661, 1.158]]}}, "structure_relaxed_by_dft": {"cubic_cell_side_angstrom": 14.275, "positions_angstrom": {"S": [[7.4, 5.572, 5.624], [6.449, 8.618, 10.373], [5.303, 7.936, 7.213], [0.043, 8.69, 12.211], [1.148, 6.967, 2.63], [2.598, 2.258, 13.787], [8.837, 1.752, 2.417], [0.673, 1.547, 7.185], [7.81, 11.362, 12.119], [8.625, 8.509, 7.444], [3.172, 9.105, 4.809], [9.681, 8.599, 10.689], [12.168, 11.129, 12.097], [2.133, 11.118, 13.85], [12.535, 13.718, 5.453], [4.169, 13.836, 9.986], [11.824, 3.695, 3.519], [12.133, 0.912, 8.938], [3.401, 0.201, 4.558], [11.248, 8.201, 13.982], [10.699, 8.944, 3.18], [0.907, 11.402, 10.089], [8.707, 14.234, 10.561], [8.043, 11.503, 5.772], [13.928, 0.183, 4.252], [12.93, 7.096, 4.94], [3.662, 11.621, 12.672], [5.857, 5.893, 2.346], [3.635, 3.171, 2.605], [5.41, 0.257, 4.33], [0.598, 11.184, 6.498], [12.822, 9.481, 9.014], [2.665, 6.529, 11.023], [7.059, 2.787, 2.368], [7.59, 4.62, 13.678], [6.375, 11.137, 1.133], [7.25, 8.524, 4.265], [2.439, 3.67, 1.059], [1.43, 3.353, 7.77], [2.565, 5.821, 12.927], [13.23, 10.355, 1.066], [1.781, 8.161, 1.132], [11.589, 6.876, 7.619], [1.925, 8.688, 8.099], [11.449, 4.934, 11.938], [10.41, 14.115, 11.731], [11.158, 6.342, 5.684], [1.198, 13.986, 1.347], [7.797, 8.544, 13.754], [8.536, 2.577, 8.391]], "Se": [[7.991, 2.012, 10.499], [3.173, 13.403, 8.029], [0.023, 5.64, 5.814], [3.838, 7.198, 5.729], [6.467, 1.331, 5.966], [13.357, 5.634, 8.084], [13.862, 3.644, 2.572], [11.498, 2.265, 0.199], [11.868, 2.981, 5.602], [5.173, 0.183, 0.542], [8.593, 12.813, 7.461], [9.205, 12.133, 4.028], [14.27, 0.24, 8.822], [2.369, 12.119, 1.584], [11.128, 4.552, 14.088], [6.609, 14.036, 7.696], [3.51, 7.234, 0.076], [13.609, 5.32, 11.793], [9.965, 11.508, 0.643], [3.653, 3.209, 7.72], [5.997, 1.287, 12.902], [2.935, 13.587, 11.755], [5.654, 3.574, 13.289], [9.678, 4.416, 8.555], [13.446, 13.801, 2.107], [9.436, 1.149, 0.352], [11.722, 1.468, 11.031], [11.193, 10.885, 4.19], [9.225, 5.848, 2.442], [7.801, 5.574, 9.545], [4.568, 5.759, 10.19], [4.308, 3.439, 9.95], [2.614, 2.288, 4.366], [0.345, 3.293, 11.172], [10.799, 0.928, 5.402], [6.933, 13.266, 1.531], [0.542, 1.912, 13.077], [4.196, 11.526, 6.993], [13.813, 5.726, 1.55]], "Si": [[13.604, 10.217, 10.859], [12.806, 9.552, 13.409], [0.439, 10.196, 8.381], [7.41, 6.484, 3.684], [8.18, 7.798, 9.401], [7.461, 4.722, 1.529], [2.45, 10.089, 6.587], [7.138, 7.609, 6.19], [7.944, 9.275, 11.743], [7.987, 10.64, 14.13], [11.201, 9.674, 1.262]]}}, "run_times": ["melt and quench on a learned NEP in LAMMPS, and an anneal on PET-MAD-S 1.6, 6 runs (100 atoms): 902 to 1,665 s each on 4 vCPUs (AMD EPYC).", "r²SCAN+rVV10 relaxation in VASP, 6 runs (100 atoms): 304 to 2,735 s each on 16 vCPUs (AMD EPYC, Intel Xeon).", "r²SCAN response to a field in VASP, 4 runs (100 atoms): 1,771 to 2,663 s each on 16 vCPUs (AMD EPYC).", "r²SCAN+rVV10 force constants in VASP, 4 runs (100 atoms): 668 to 1,065 s each on 16 vCPUs (AMD EPYC).", "r²SCAN+rVV10 elastic constants in VASP, 5 runs (100 atoms): 752 to 2,682 s each on 16 vCPUs (AMD EPYC, Intel Xeon).", "HSE06 levels in VASP, 4 runs (100 atoms): 183 to 306 s each on 16 vCPUs (AMD EPYC).", "r²SCAN optical spectrum in VASP, 4 runs (100 atoms): 454 to 725 s each on 16 vCPUs (AMD EPYC, Intel Xeon).", "r²SCAN+rVV10 elastic constants in VASP, with no result: 810 s on 16 vCPUs (Intel Xeon)."]}